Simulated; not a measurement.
{"formula": "Ni3Pt", "space_group": "Pmm2", "property": "electric field gradients and quadrupole couplings", "method": {"name": "r²SCAN", "program": "our DFT code", "known_error": "These runs use our DFT code's usual PAW data, as the ground state did."}, "notes": ["The gradients are for atoms at rest. Vzz is the tensor's principal value of largest size. A coupling is the size of eQVzz/h, for the isotope's tabulated quadrupole moment Q (Stone, IAEA, INDC(NDS)-0833, 2021). A site's number counts its element's sites in the structure's order.", "Spin–orbit coupling is left out, which can move the gradients at and beside Pt. In our tests it moved some heavy elements' by next to nothing, and Bi's in Bi₂Se₃ by over half.", "We haven't compared a gradient at Pt with measurement, so the known error doesn't cover it.", "The gradients are those of the magnetic state, whose order, uneven filling of the orbitals or slight distortion can give a site a gradient or an asymmetry that the structure's symmetry forbids. Where it makes a site's atoms differ, the largest is given. An NQR line leaves out the hyperfine field of that order, which would split it.", "The remaining notes are on the crystal's structure and ground state.", "r²SCAN can give a metal moments that are too large, or that the real one lacks, and can choose the wrong order."], "caution": "Some of these results are doubtful; see the notes after them.", "structure": {"cell": {"a": 2.632, "b": 4.171, "c": 4.373}, "sites": [["Ni", "1a", 0, 0, 0], ["Ni", "1b", 0, 0.5, 0.3382], ["Ni", "1c", 0.5, 0, 0.49], ["Pt", "1d", 0.5, 0.5, 0.8375]], "relaxed_in": "r²SCAN", "starting_structure": "a calculated one from the Alexandria database"}, "values": {"sites": {"Ni1": {"Vzz_1e21_V_per_m2": -0.87, "asymmetry": 0.73, "isotope": "61Ni", "quadrupole_coupling_size_MHz": 3.39, "highest_NQR_line_MHz": 1.84}, "Ni2": {"Vzz_1e21_V_per_m2": 1.33, "asymmetry": 0.78, "isotope": "61Ni", "quadrupole_coupling_size_MHz": 5.21, "highest_NQR_line_MHz": 2.86}, "Ni3": {"Vzz_1e21_V_per_m2": 1.53, "asymmetry": 0.43, "isotope": "61Ni", "quadrupole_coupling_size_MHz": 6.0, "highest_NQR_line_MHz": 3.09}, "Pt": {"Vzz_1e21_V_per_m2": -8.88, "asymmetry": 0.16, "Vzz_axis": "along a (towards a neighbouring Pt)"}}}, "ground_state": {"method": "r²SCAN", "program": "our DFT code", "energy_above_hull_meV_per_atom": 81, "magnetic_order": "ferromagnetic"}, "notes_on_the_results": {"notes": ["By Löwdin's projections in our DFT code, Pt's d orbitals hold 9.02 electrons, and dxy + dx²−y² − (dxz + dyz)/2 − dz² is +0.03, with z along the axis of Vzz. These counts move charge from anions to cations, so they compare only between sites with like neighbours, and to about 0.03 electron. A positive imbalance makes Vzz more positive, but uneven p orbitals, which aren't counted, often outweigh it.", "The gradient at Pt is what is left of large parts that cancel.", "The gradient at Ni1, Ni2 and Ni3 is less sure than the known error says. In our repeats of gradients over 0.3 × 10²¹ V/m² that passed our other checks, our DFT code's and VASP's sizes differed by over a quarter at 17 of 48 sites of Ni, against 4% of the sites of most other elements.", "At Ni1, Ni2 and Ni3, a coarser mesh of k-points may change the gradient by up to a quarter, or by 0.04 × 10²¹ V/m² where it is small.", "The remaining notes are on the crystal's structure and ground state.", "The crystal lies 81 meV per atom above another structure of this formula, one from the Materials Project in space group Pm-3m."]}, "run_times": {"this_property": ["Our DFT code, r²SCAN single point with electric field gradients (4 atoms, 20,520 k-points, spin-polarised): 4.7 min on 16 vCPUs (Intel Xeon).", "Our DFT code, r²SCAN single point with electric field gradients on a coarser k-mesh as a check (4 atoms, 8,008 k-points, spin-polarised): 2.2 min on 16 vCPUs (Intel Xeon).", "Our DFT code, r²SCAN single point (4 atoms, 4,356 k-points, spin-polarised): 1.7 min on 16 vCPUs (AMD EPYC).", "Together these used 2.3 vCPU-hours."]}}